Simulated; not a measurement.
{"formula": "V2SbO6", "space_group": "P4_2nm", "property": "magnetic ground state among collinear orders", "method": {"name": "r²SCAN+U (U = 1 eV on V)", "program": "dft", "known_error": "On oxides and halides with a U in our tests, it told rightly whether a magnet has a net moment or is an antiferromagnet in 158 of 184, missed measured ordered moments by 0.3 μB on average, and gave an order to 10 of 11 that really have none."}, "notes": ["The moments are spins alone, and a site's is that within a sphere whose radius is about 0.4 of its atom's shortest bond.", "A label such as V2 counts that element's sites, in the structure's order.", "The values with spin–orbit coupling rest on a further run, with no atom moved and the spins started along c. All the others leave it out.", "In our tests on oxides, the gap in r²SCAN with a U missed measured ones by 0.5 eV on average, and was about as often too wide as too narrow.", "With a U, an order of the d orbitals can distort a crystal far more than it really does."], "caution": "Some of these results are doubtful; see the notes after them.", "structure": {"cell": {"a": 4.559, "c": 9.171}, "sites": [["V", "2a", 0, 0, 0], ["V", "2a", 0, 0, 0.3318], ["Sb", "2a", 0, 0, 0.6657], ["O", "4c", 0.1946, 0.1946, 0.1622], ["O", "4c", 0.1945, 0.1945, 0.8346], ["O", "4c", 0.2034, 0.2034, 0.5006]], "relaxed_in": "r²SCAN+U (U = 1 eV on V)", "starting_structure": "a guess, made by putting other elements into another crystal's structure, and relaxing or resizing it with learned potentials"}, "values": {"magnetic_order": "antiferromagnetic", "kind_of_order_is_decided_in_this_method": false, "net_moment_μB_per_formula_unit": 0.0, "site_moments_μB": {"V2": [1.46, -1.46], "V1": [0.89, -0.89], "O3": [0.05, -0.05]}, "with_spin_orbit": {"sizes_of_spin_moments_μB": {"V": {"from": 0.89, "to": 1.46}}}, "without_it_on_the_same_k_points": {"sizes_of_spin_moments_μB": {"V": {"from": 0.89, "to": 1.46}}}, "list_of_orders": [{"order": "parallel spins", "energy_meV_per_magnetic_atom": 0}, {"order": "the ground state's order (spins opposed in all of the V1–V2 pairs at 3.06 Å, none at 3.57 Å and none of the V2–V2 pairs at 4.55 Å)", "energy_meV_per_magnetic_atom": 1.0}, {"order": "spins opposed in none of the V1–V2 pairs at 3.06 Å, half at 3.57 Å and all of the V2–V2 pairs at 4.55 Å", "energy_meV_per_magnetic_atom": 4.5}]}, "ground_state": {"method": "r²SCAN+U", "program": "dft", "energy_above_hull_meV_per_atom": 0}, "notes_on_the_results": {"notes": ["By their coarse meshes of k-points, the list's energies can be several meV off.", "The crystal's structure is within 0.1 Å of space group P4_2/mnm.", "The crystal's relaxation began in space group P4_2/mnm with 18 atoms in the primitive cell, and didn't keep that symmetry.", "The magnetic order is undecided, since the lowest states are too close to rank with confidence. One of them has a net moment of 3.0 μB per formula unit, and the values are for another. Spins are opposed in all of the V1–V2 pairs at 3.04 Å and in none at 3.57 Å. The spins form (001) layers 1.5 to 3.0 Å apart, two up and two down.", "This is the lowest state found from 16 collinear starts. The list's distances and energies, per V, are from rougher runs with fewer k-points, on the structure relaxed from parallel spins. With the two compared states relaxed and with the full k-points, this state lies 0.6 meV per V below parallel spins. The gap depends on the order: in r²SCAN+U and on the same k-points, another state, with a net moment of 3.0 μB per formula unit, has a gap that is 0.10 eV narrower. The list leaves out further states, from +5.4 up.", "The electrons with a U may settle in several states, and this is the lowest that a search found in this cell. The orbitals with a U have less symmetry than the starting structure, and the atoms were free to follow. A run that starts from free atoms' orbitals, with high parallel spins, ends instead in a metal. Before DFT's relaxation, which may have begun from a structure that a learned potential had relaxed, that lies 3 meV per atom above the lowest state that a search of the orbitals finds."]}}